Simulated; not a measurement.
{"formula": "Mg2SbN", "space_group": "P6_3/mmc", "property": "phonon spectrum", "method": {"name": "harmonic phonons by finite displacements in r²SCAN", "program": "The DFT code for the forces and phonopy 4.13 for the interpolation, with our own scripts for the force constants and sums", "known_error": "In our tests on crystals that r²SCAN makes metals without moments, the entropy at 298 K was typically 2% from the measured one and at worst 13% too low (13 crystals), the highest optical frequency at Γ, without any longitudinal shift, typically 4% and at worst 14% (14), and the zone's boundary wasn't tested."}, "notes": ["The force constants are from frozen waves at 8 distinct wavevectors, on a superlattice that is at least 12 Å across. The softest waves were calculated again with more k-points.", "The electrons are smeared by 0.15 eV, which weakens any anomaly that comes from the Fermi surface.", "The sums over the modes are given whether or not the crystal survives to each temperature, and leave out anharmonicity, thermal expansion and the electrons' part.", "The k-points can move a metal's low modes far: in our tests a denser mesh raised one by half in one metal, and made a large imaginary one real in another.", "An instability that the Fermi surface causes between the calculated wavevectors could be missed, as could a weak one to a uniform strain.", "The Debye temperature is that of a Debye spectrum with the same mean frequency, and can lie far from the usual one, which rests on the sound waves.", "The values leave out spin–orbit coupling."], "caution": "Some of these results are doubtful; see the notes after them.", "structure": {"cell": {"a": 3.248, "c": 14.603}, "sites": [["Mg", "4f", "1/3", "2/3", 0.5692], ["Sb", "2c", "1/3", "2/3", 0.25], ["N", "2a", 0, 0, 0]], "relaxed_in": "r²SCAN", "starting_structure": "a calculated one, made by putting other elements into a structure from the Materials Project or the Crystallography Open Database and relaxing it with the learned potential PET-OMat"}, "values": {"has_imaginary_modes": null, "highest_frequency_cm-1": 629, "optical_frequencies_at_gamma_cm-1": [33, 33, 42, 42, 54, 54, 97, 122, 155, 281, 281, 281, 281, 440, 444, 460, 490, 490, 491, 491, 506], "frequencies_at_zone_boundary_cm-1": {"L": [7, 7, 16, 16, 97, 97, 226, 226, 235, 235, 242, 242, 266, 266, 360, 360, 419, 419, 427, 427, 510, 510, 608, 608], "M": [7, 7, 15, 16, 96, 98, 216, 234, 235, 237, 242, 243, 265, 267, 360, 361, 416, 419, 420, 436, 510, 510, 606, 609], "A": [20, 20, 20, 20, 50, 50, 50, 50, 60, 60, 147, 147, 281, 281, 281, 281, 441, 441, 490, 490, 490, 490, 498, 498]}, "dispersion_cm-1": {"(ζ, 0, 0)": {"ζ = 0": [0, 0, 0, 33, 33, 42, 42, 54, 54, 97, 122, 155, 281, 281, 281, 281, 440, 444, 460, 490, 490, 491, 491, 506], "ζ = 1/8*": [32, 38, 42, 67, 70, 96, 97, 97, 126, 141, 146, 153, 280, 281, 296, 300, 413, 417, 455, 494, 494, 494, 538, 547], "ζ = 1/4": [46, 47, 70, 90, 94, 98, 146, 157, 166, 167, 231, 244, 281, 281, 328, 338, 382, 383, 441, 464, 501, 502, 598, 616], "ζ = 3/8*": [33, 34, 64, 66, 92, 98, 184, 188, 217, 218, 252, 263, 276, 277, 354, 360, 396, 404, 426, 433, 507, 508, 613, 625], "ζ = 1/2": [7, 7, 15, 16, 96, 98, 216, 234, 235, 237, 242, 243, 265, 267, 360, 361, 416, 419, 420, 436, 510, 510, 606, 609]}, "(ζ, ζ, 0)": {"ζ = 0": [0, 0, 0, 33, 33, 42, 42, 54, 54, 97, 122, 155, 281, 281, 281, 281, 440, 444, 460, 490, 490, 491, 491, 506], "ζ = 1/6*": [64, 64, 78, 84, 87, 97, 153, 161, 193, 194, 242, 257, 295, 295, 329, 341, 379, 379, 436, 452, 514, 515, 602, 618], "ζ = 1/4": [46, 47, 78, 79, 91, 94, 200, 200, 239, 241, 247, 259, 327, 328, 344, 359, 388, 390, 418, 420, 541, 541, 596, 601], "ζ = 1/3*": [43, 45, 79, 79, 90, 90, 236, 236, 241, 241, 242, 247, 350, 350, 358, 358, 374, 380, 411, 411, 571, 571, 572, 572], "ζ = 1/2": [7, 7, 15, 16, 96, 98, 216, 234, 235, 237, 242, 243, 265, 267, 360, 361, 416, 419, 420, 436, 510, 510, 606, 609]}, "(0, 0, ζ)": {"ζ = 0": [0, 0, 0, 33, 33, 42, 42, 54, 54, 97, 122, 155, 281, 281, 281, 281, 440, 444, 460, 490, 490, 491, 491, 506], "ζ = 1/8*": [5, 5, 17, 32, 32, 43, 43, 53, 53, 92, 126, 155, 281, 281, 281, 281, 440, 444, 464, 490, 490, 491, 491, 507], "ζ = 1/4*": [10, 10, 28, 28, 33, 46, 46, 53, 53, 83, 134, 154, 281, 281, 281, 281, 440, 444, 474, 490, 490, 490, 490, 507], "ζ = 3/8*": [15, 15, 24, 24, 47, 48, 48, 52, 52, 72, 141, 152, 281, 281, 281, 281, 440, 442, 487, 490, 490, 490, 490, 505], "ζ = 1/2": [20, 20, 20, 20, 50, 50, 50, 50, 60, 60, 147, 147, 281, 281, 281, 281, 441, 441, 490, 490, 490, 490, 498, 498]}}, "density_of_states": {"bin_width_cm-1": 40, "percent_of_modes": [4, 12, 10, 4, 5, 8, 8, 7, 8, 6, 9, 2, 6, 3, 3, 5]}, "mean_frequency_cm-1": 284, "mean_frequency_by_element_cm-1": {"Mg": 292, "Sb": 70, "N": 482}, "debye_temperature_of_the_mean_frequency_K": 544, "widest_gap_cm-1": 13, "branch_groups": [{"branches": 16, "range_cm-1": [0, 361], "kinetic_energy_percent": {"Mg": 58, "Sb": 37}}, {"branches": 8, "range_cm-1": [374, 629], "kinetic_energy_percent": {"N": 66, "Mg": 33}}], "zero_point_energy_meV_per_atom": 52.7, "vibrational_free_energy_meV_per_atom": {"50 K": 52, "100 K": 49, "200 K": 34, "298 K": 11, "600 K": -99, "1000 K": -301}, "vibrational_entropy_J_per_K_mol_atoms": {"50 K": 3.9, "100 K": 9.2, "200 K": 18.8, "298 K": 26.4, "600 K": 42.1, "1000 K": 54.5}, "isochoric_heat_capacity_J_per_K_mol_atoms": {"50 K": 5.4, "100 K": 10.3, "200 K": 17.4, "298 K": 20.7, "600 K": 23.7, "1000 K": 24.5}, "isochoric_specific_heat_at_298_K_J_per_g_K": 0.449, "mean_on_site_force_constant_N_per_m": {"Mg": 136, "Sb": 41, "N": 204}, "rms_displacement_along_one_axis_at_298_K_Å": null, "rms_displacement_along_one_axis_at_0_K_Å": null, "rms_displacement_by_axis_at_298_K_Å": null}, "ground_state": {"method": "r²SCAN", "program": "dft", "energy_above_hull_meV_per_atom": 33, "magnetic_order": "none"}, "notes_on_the_results": {"notes": ["No mode is imaginary at the wavevectors that were calculated. Between them the interpolation dips to 11i cm⁻¹ in a few modes, which is probably its own error.", "The mode of 7 cm⁻¹ at L is within the calculation's noise of zero, and so might be imaginary.", "The zone's boundary is listed only where a wave doubles the cell. The softest mode there has 100% of its kinetic energy on Sb, and moves the atoms mostly perpendicular to c. Sb moves furthest.", "The displacements are unsettled and may be far off, and the sums at 50 to 200 K are less sure than the rest, since they rest on the longest waves, which the interpolation makes too soft.", "The dispersion's lines are in the reciprocal axes of the conventional cell, and run from Γ up to the wave that doubles the primitive cell. A point with * is interpolated, which is least sure for the lowest branches, and can make a real mode imaginary. Here the interpolation may well make the lowest modes too soft."]}, "run_times": {"this_property": ["r²SCAN single point (8 atoms, 1,024 k-points): 27 s on 4 vCPUs (Intel Xeon).", "r²SCAN single point, 44 runs: from 16 s (8 atoms, 3,456 k-points) to 5.0 min (32 atoms, 256 k-points) on 16 vCPUs, summing to 86 min.", "phonopy, phonon spectrum and thermal properties from given force constants (8 atoms): 2 s on 4 vCPUs (Intel Xeon).", "phonopy, phonon density of states from given force constants (8 atoms): 2 s on 4 vCPUs (Intel Xeon).", "phonopy, phonon dispersion from given force constants (8 atoms): 1 s on 4 vCPUs (Intel Xeon).", "Together these used 23 vCPU-hours."]}}